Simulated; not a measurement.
{"formula": "HoMoB4", "space_group": "Pbam", "property": "point defect", "of": {"defect": "B vacancy", "site": ["B", "4h", 0.2132, 0.8139, 0.5]}, "method": {"name": "HSE06 supercell at one k-point, with the atoms held where r²SCAN left them after a search in PBEsol, and corrected for its size", "program": "VASP 6.6.1, with our DFT code for the band gap and the permittivities, our DFT code for the step to the valence-band top, and pydefect 0.10.1 for the correction", "known_error": "This sort of defect wasn't checked systematically, but donors' levels deeper than 0.1 eV were 0.3 eV from measured ones on average, and anion vacancies' 0.5 eV. Any check of this hybrid's levels against measurement, here or in the notes, used r²SCAN's step from the supercell's highest filled level to the valence-band top. None was repeated with the hybrid's own step, which is used here. That step is calculated in our DFT code, and is taken to be the same in VASP."}, "notes": ["The remaining notes are on the crystal's structure and ground state.", "Ho is calculated as trivalent, with its 4f electrons held in the core, so their moment and levels are left out. Its PAW file is pslibrary's, regenerated with an added f projector that was set by agreement with VASP.", "In an intermetallic compound, boride, carbide or silicide of a transition metal, the gap in r²SCAN can be too wide as well as too narrow."], "values": {"host_band_gap_eV": 0.51, "stable_charges": [1, 0], "transition_levels": [{"charges": "+1/0", "above_valence_band_eV": 0.19, "below_conduction_band_eV": 0.32}]}, "structure": {"cell": {"a": 6.003, "b": 11.597, "c": 3.609}, "sites": [["Ho", "4g", 0.1274, 0.1494, 0], ["Mo", "4g", 0.129, 0.4168, 0], ["B", "4h", 0.0238, 0.6937, 0.5], ["B", "4h", 0.1142, 0.5476, 0.5], ["B", "4h", 0.1333, 0.9682, 0.5], ["B", "4h", 0.2132, 0.8139, 0.5]], "relaxed_in": "r²SCAN", "starting_structure": "a calculated one from the Materials Project"}, "ground_state": {"method": "r²SCAN", "program": "our DFT code", "energy_above_hull_meV_per_atom": 0, "magnetic_order_without_4f_moments": "none"}, "notes_on_the_results": {"notes": ["Charges from +3 to −1 were calculated, in a supercell of 96 atoms whose images lie 9.4 Å apart. There, at one mean-value k-point, away from Γ, VASP relaxed 15 defect structures with PBEsol, and then, with r²SCAN, the best at each charge that the defect held. A relaxation stops, often at its first step in the second functional, once it is predicted to gain under 4 meV more in the first or 8 meV in the second, and that gain is counted. One that runs out of steps may have up to 50 meV left. The size correction (after Kumagai and Oba) uses a static permittivity of 29 to 35 by axis, from our DFT code's perturbation theory with r²SCAN. That functional gives this crystal a direct gap of only 0.46 eV, so the permittivity is a rough one, from a coarse k-mesh that avoids the points of high symmetry. Of three sites it is on the one that is lowest at a charge of +1, by 0.59 and 0.83 eV in PBEsol. Its other charges were started only there, and on another site its levels may differ. Of the four sites that B has, only three were calculated.", "VASP then ran HSE06 on two of the defect's structures and on the perfect cell, with the atoms held. Those are the states that were stable in r²SCAN or might become so, and the hybrid hasn't tested any other charge. The valence-band top is the perfect cell's highest level, moved by HSE06's own step from its k-point to the true top, and the gap of 0.5 eV is HSE06's by our DFT code. The 4f electrons of Ho are held in the core, so any band edge, level or trapping that they would bring is left out. The step from the perfect cell's highest filled level to the valence-band top is 0.55 eV, by two HSE06 runs in our DFT code on r²SCAN's structures: the perfect supercell at its one k-point, and the crystal's own cell on a k-mesh. Having only one k-point shifts that level, usually downwards through the exact exchange, and counting the step from it cancels that error.", "As the Fermi level rises through the gap, the defect's charge goes from +1 to 0. (+1/0) lies 0.19 eV above the valence-band top and 0.32 eV below the conduction-band bottom. No negative state was found to be stable in the gap.", "Counting from the valence-band top, the study from r²SCAN's energies, in the same gap, has (+1/0) at 0.27 eV.", "At a charge of +1, its 3 nearest B (at first 1.80 to 1.87 Å away) move about 0.2 Å outwards. At a charge of 0, with one unpaired electron, its 3 nearest B (at first 1.80 to 1.87 Å away) move about 0.2 Å outwards."]}, "run_times": {"this_property": ["Our DFT code, r²SCAN single point (24 atoms, 32 k-points): 18 s on 4 vCPUs (Intel Xeon).", "Our DFT code, HSE06 single point with band energies (24 atoms, 64 k-points, bands at 6 k-points): 5.6 min on 16 vCPUs (Intel Xeon).", "Our DFT code, r²SCAN single point with band energies (24 atoms, 72 k-points, bands at 4 k-points): 20 s on 4 vCPUs (Intel Xeon).", "Our DFT code, r²SCAN DFPT permittivity and Born charges with their ground state (24 atoms, 30 k-points): 70 s on 16 vCPUs (AMD EPYC).", "Our DFT code, r²SCAN DFPT Γ-point phonons with their ground state (24 atoms, 30 k-points): 23 min on 16 vCPUs (Intel Xeon).", "pydefect, finite-size charge corrections, 16 runs: 2 to 4 s each on 4 vCPUs, summing to 43 s.", "Our DFT code, HSE06 single point of the perfect supercell for the step to the valence-band top (96 atoms, 1 k-point): 57 s on 16 vCPUs (Intel Xeon).", "Our DFT code, HSE06 single point with band edges for the step to the valence-band top (24 atoms, 84 k-points): 63 s on 16 vCPUs (Intel Xeon).", "Its runs, timed or not, include those on the perfect crystal, and the semilocal search for the defect's structures."]}}